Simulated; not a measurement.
{"property": "XPS core-level shifts at a defect", "host": "zinc-blende ZnSe", "formula": "ZnSe", "space_group": "F-43m", "defect": "N on a site of Se next to a vacancy of Se", "symbol": "N_Se–v_Se(-1)", "charge": -1, "series": ["Core-level shifts of N in zinc-blende ZnSe", "Core-level shifts of the host's atoms around a guest on a site of Se next to a vacancy of Se in zinc-blende ZnSe"], "method": "Every value is calculated by DFT, and not measured, in the plane-wave PAW program VASP 6.6.1. The cell has 216 sites, on a lattice from r²SCAN in our DFT code, with one mean-value k-point, a cutoff of 410 eV, a finer grid for the density than usual and the PAW files N, Se_GW and Zn. The start is the lowest state of this charge in an earlier search of many sites, shapes and spins, in r²SCAN and HSE06. Its relaxation is in the meta-GGA r²SCAN, as a closed shell. That state's bonds, charges and core levels are used to choose at most three atoms, within 5.5 Å of the defect. On that structure, r²SCAN, the screened hybrid HSE06 and the GGA PBEsol give each one's binding energy as the difference of two total energies (ΔSCF), without and with a whole core hole. Its electron leaves the cell, the valence electrons relax, and the atoms and the other core electrons are held. The hole has no spin, and there is no spin–orbit coupling. Such an energy holds a constant of the PAW file, so only its shift is given, from a reference in the same supercell. Our own code aligns each cell with the perfect one by its far atoms' core levels, and takes out the potential of a charged defect's images, as Kumagai and Oba's point charges (Phys. Rev. B 89, 195205) in the crystal's calculated static permittivity. Bader charges are from critic2, with the smooth valence density summed in the whole density's basins, so they can differ from all-electron ones. The warm-ups start from neutral atoms' density, which in a charged cell draws a harmless warning from VASP's mixer (BRMIX).", "definitions": "A positive shift is to a higher binding energy. It's that between two peaks of one sample, with one Fermi level, in the limit of few defects. A defect that moves the Fermi level also moves all the peaks together, which isn't counted. A charged defect's own potential is counted, with no screening by free carriers or by a nearby defect of the other sign. The initial-state part is from the Kohn–Sham core level in the ground state, and the screening part is the rest, which is negative where the electrons screen the hole better than at the reference. The final state is the one that an SCF with a closed shell reached, and there are no satellites, widths or intensities. Few atoms lie beside a dilute defect, so a shift doesn't show that its peak could be seen. A small v is a vacancy.", "lab_check": "This method missed its lab check, whose mark was a mean miss of 25%. On 36 shifts of a host's atom with one or two known bonds changed, r²SCAN's mean miss was 0.63 eV, or 56% of the measured shifts' mean size (59% in HSE06 and 52% in PBEsol). Of the 34 that were measured at 0.3 eV or more, it gave 33 the right sign and 1 almost no shift, but it gave the smaller shift of Si–H in silicon the wrong sign. All are lines of O, C, Si, Ge or As, so no metal's line was checked, and none was measured at a lone defect in a bulk crystal. They are of the same bond at a surface, at an interface or in a film, where its strain, screening and charge differ. Our shift was too large in 13 of the 14 where our defect was charged (mostly O–H), and too small in 15 of the 22 where it was neutral. On 6 shifts between two forms of a guest, mostly in heavily doped or implanted samples, r²SCAN's mean miss was 2.55 eV (89%), with every sign right. Most of that miss is from two shifts in SiO₂ between forms of opposite charge, which it made about 2.5 times too large.", "known_error": "In our tests in r²SCAN, a cell about twice as large moved 35 shifts at 16 charged defects by a mean 0.02 eV (1.5% of their mean size) and at most 0.08, and 12 shifts at 6 neutral ones by a mean 0.04 eV (6%) and at most 0.15, at a deep defect in silicon. A cutoff of 600 eV with harder PAW files for the light elements moved 20 shifts by a mean 0.01 eV (0.7%). Like atoms' core levels in the perfect cells differ by up to 0.04 eV, and mostly by under 0.01, so a shift of under 0.1 eV means little. Searching 61 defects again, with three times the random moves, found a lower state at 7 of their 183 stable charges (4%).", "lines": [{"line": "N 1s", "atom": "N1", "which": "the defect's own N", "neighbours_in_r²SCAN": "4 Zn at 1.91 to 1.98 Å", "Bader_charge_in_r²SCAN_e": -1.44, "against": "the line of N_Se(-1) in the same crystal", "shift_eV": {"r²SCAN": 0.15, "HSE06": 0.15, "PBEsol": 0.12}, "agreement_between_methods": "The three methods agree on the sign. They span 0.03 eV, or 21% of their mean size.", "parts_in_r²SCAN_eV": {"initial_state": 0.14, "screening": 0.01}, "alignment_and_images_included_in_r²SCAN_eV": -0.03, "reference_sites_in_r²SCAN": [{"neighbours": "4 Zn at 1.96 Å", "Bader_charge_e": -1.44}]}, {"line": "Zn 2p", "atom": "Zn5", "which": "the Zn whose bonds the defect changes most, or one of several such, which is on or near a site of its own, 1.9 Å from the nearest part of the defect", "neighbours_in_r²SCAN": "1 N at 1.91 Å and 2 Se at 2.46 Å", "Bader_charge_in_r²SCAN_e": 0.88, "against": "the line of Zn in the perfect crystal", "shift_eV": {"r²SCAN": -0.18, "HSE06": -0.18, "PBEsol": -0.19}, "agreement_between_methods": "The three methods agree on the sign. They span 0.01 eV, or 5% of their mean size.", "parts_in_r²SCAN_eV": {"initial_state": -0.24, "screening": 0.06}, "alignment_and_images_included_in_r²SCAN_eV": -0.3, "reference_sites_in_r²SCAN": [{"neighbours": "4 Se at 2.45 Å", "Bader_charge_e": 0.81}]}, {"line": "Se 3d", "atom": "Se18", "which": "of the Se at and around the defect, the one with the largest initial-state shift, which is on or near a site of its own, 3.9 Å from the nearest part of the defect", "neighbours_in_r²SCAN": "4 Zn at 2.44 to 2.55 Å", "Bader_charge_in_r²SCAN_e": -0.82, "against": "the line of Se in the perfect crystal", "shift_eV": {"r²SCAN": -0.41, "HSE06": -0.41, "PBEsol": -0.38}, "agreement_between_methods": "The three methods agree on the sign. They span 0.03 eV, or 7% of their mean size.", "parts_in_r²SCAN_eV": {"initial_state": -0.39, "screening": -0.02}, "alignment_and_images_included_in_r²SCAN_eV": -0.29, "reference_sites_in_r²SCAN": [{"neighbours": "4 Zn at 2.45 Å", "Bader_charge_e": -0.81}]}], "structure_in_r²SCAN": {"shape": "One N lies on a 4-fold site of Se, with 4 Zn at 1.91 to 1.98 Å. A 4-fold site of Se is empty, 4.10 Å from the N. Of the host's other atoms, these have drawn together: Zn–Zn from 4.01 to 2.89 Å and Zn–Zn from 4.01 to 2.89 Å.", "largest_force_eV_per_Å": 0.03, "triplet_above_the_closed_shell_at_this_structure_and_k_point_eV": 2.39, "nearest_and_most_shifted_atoms": {"columns": "atom, x, y and z (Å from the defect's middle), Bader charge (e), and initial-state shift (eV; N 1s, Se 3d and Zn 2p) from its own site in the perfect crystal, or for one of the defect's own atoms from its reference", "rows": ["N1 1.449 0.011 -1.449 -1.44 +0.14", "Zn2 -2.558 0.855 2.556 +0.53 -0.14", "Zn3 -0.495 -1.166 2.586 +0.57 -0.15", "Zn4 -2.591 -1.164 0.488 +0.57 -0.14", "Zn5 0.513 1.394 -0.514 +0.88 -0.24", "Zn6 0.243 -1.127 -2.512 +0.92 -0.74", "Zn7 2.515 -1.128 -0.243 +0.92 -0.74", "Zn8 2.615 1.107 -2.615 +0.90 -0.65", "Se9 -1.398 -2.601 -1.260 -0.82 -0.37", "Se10 1.261 -2.601 1.398 -0.82 -0.37", "Se11 -1.486 2.662 4.134 -0.81 -0.29", "Se12 -4.135 2.661 1.486 -0.81 -0.29", "Se13 1.253 -0.031 4.150 -0.81 -0.33", "Se14 -4.151 -0.030 -1.253 -0.81 -0.32", "Se15 1.356 -2.755 -4.131 -0.82 -0.37", "Se16 4.132 -2.755 -1.357 -0.82 -0.37", "Se17 -1.363 -0.021 -4.150 -0.82 -0.39", "Se18 4.151 -0.020 1.363 -0.82 -0.39", "Zn19 -0.037 -4.155 0.039 +0.80 -0.37"]}, "references": {"N_Se(-1)": "One N lies on a 4-fold site of Se, with 4 Zn at 1.96 Å."}, "primitive_cell_Å": ["2.8333 -2.8333 0.0000", "-2.8333 0.0000 -2.8333", "2.8333 2.8333 0.0000"], "supercell_matrix": [[-3, 0, 3], [-3, 0, -3], [-3, -6, -3]], "nearest_image_Å": 17}, "run_times": ["r²SCAN relaxation in VASP, with core levels and a triplet's single point, 2 runs (215 to 216 atoms): 3,584 to 3,634 s each on 16 vCPUs (AMD EPYC).", "r²SCAN relaxation of the perfect cell in VASP, with core levels (216 atoms): 1,062 s on 16 vCPUs (Intel Xeon).", "r²SCAN single point in VASP, and its Bader charges in critic2, 3 runs (215 to 216 atoms): 980 to 3,666 s each on 16 vCPUs (AMD EPYC, Intel Xeon).", "r²SCAN single points without a core hole and with each, in VASP, from a semilocal warm-up, 4 runs (215 to 216 atoms): 1,565 to 4,994 s each on 16 vCPUs (AMD EPYC, Intel Xeon).", "HSE06 single point without a core hole, in VASP, from a semilocal warm-up, 3 runs (215 to 216 atoms): 6,850 to 9,013 s each on 16 vCPUs (AMD EPYC, Intel Xeon).", "HSE06 single point with a core hole, in VASP, from a semilocal warm-up, 6 runs (215 to 216 atoms): 4,931 to 8,535 s each on 16 vCPUs (AMD EPYC, Intel Xeon).", "PBEsol single points without a core hole and with each, in VASP, from a semilocal warm-up, 4 runs (215 to 216 atoms): 1,057 to 3,600 s each on 16 vCPUs (AMD EPYC, Intel Xeon).", "PBEsol single point without a core hole, in VASP, from a semilocal warm-up (216 atoms): 581 s on 16 vCPUs (Intel Xeon)."]}